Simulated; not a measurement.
{"formula": "Ti2VO5", "space_group": "C2/c", "property": "electric field gradients and quadrupole couplings", "method": {"name": "r²SCAN+U (U = 1.4 eV on Ti and 1 eV on V)", "program": "dft", "known_error": "In our tests on 74 crystals, none a known magnet or with a U, 83 quadrupole couplings lay typically 10% from the measured ones, but small ones can be far off, and in four salts with nearly degenerate d orbitals Fe's Mössbauer splittings were mostly 1.6 to 3 times too large."}, "notes": ["The gradients are for atoms at rest. Vzz is the tensor's principal value of largest size. A coupling is the size of eQVzz/h, for the isotope's tabulated quadrupole moment Q (Stone, IAEA, INDC(NDS)-0833, 2021). A site's number counts its element's sites in the structure's order.", "The gradients are those of the magnetic state, whose order, uneven filling of the orbitals or slight distortion can give a site a gradient or an asymmetry that the structure's symmetry forbids. Where it makes a site's atoms differ, the largest is given. An NQR line leaves out the hyperfine field of that order, which would split it.", "The remaining notes are on the crystal's structure and ground state.", "In our tests on oxides, the gap in r²SCAN with a U missed measured ones by 0.5 eV on average, and was about as often too wide as too narrow.", "r²SCAN+U can choose the wrong magnetic order, or give one to a crystal that really has none."], "caution": "Some of these results are doubtful; see the notes after them.", "structure": {"cell": {"a": 10.082, "b": 5.119, "c": 7.095, "beta": 110.76}, "sites": [["Ti", "8f", 0.1321, 0.4853, 0.2159], ["V", "4a", 0, 0, 0], ["O", "4e", 0, 0.2132, 0.25], ["O", "8f", 0.0845, 0.3533, 0.9427], ["O", "8f", 0.1953, 0.1714, 0.6639]], "relaxed_in": "r²SCAN+U (U = 1.4 eV on Ti and 1 eV on V)", "starting_structure": "a calculated one from the Open Quantum Materials Database"}, "values": {"sites": {"Ti": {"Vzz_1e21_V_per_m2": 1.35, "asymmetry": 0.7, "isotope": "49Ti", "quadrupole_coupling_size_MHz": 8.09, "highest_NQR_line_MHz": 1.64}, "V": {"Vzz_1e21_V_per_m2": -1.74, "asymmetry": 0.81, "Vzz_axis": "at 48° to its shortest bond (to O)", "isotope": "51V", "quadrupole_coupling_size_MHz": 2.19, "highest_NQR_line_MHz": 0.436}, "O1": {"Vzz_1e21_V_per_m2": -3.21, "asymmetry": 0.1, "isotope": "17O", "quadrupole_coupling_size_MHz": 1.99, "highest_NQR_line_MHz": 0.595}, "O2": {"Vzz_1e21_V_per_m2": 2.52, "asymmetry": 0.84, "isotope": "17O", "quadrupole_coupling_size_MHz": 1.56, "highest_NQR_line_MHz": 0.423}, "O3": {"Vzz_1e21_V_per_m2": -2.28, "asymmetry": 0.3, "isotope": "17O", "quadrupole_coupling_size_MHz": 1.41, "highest_NQR_line_MHz": 0.416}}}, "ground_state": {"method": "r²SCAN+U", "program": "dft", "energy_above_hull_meV_per_atom": 11, "magnetic_order": "antiferromagnetic"}, "notes_on_the_results": {"notes": ["By Löwdin's projections, V's d orbitals hold 3.49 electrons, and dxy + dx²−y² − (dxz + dyz)/2 − dz² is −0.01, with z along the axis of Vzz. These counts move charge from anions to cations, so they compare only between sites with like neighbours, and to about 0.03 electron. A positive imbalance makes Vzz more positive, but uneven p orbitals, which aren't counted, often outweigh it.", "Where the asymmetry is near 1, Vzz's sign and axis say little."]}, "run_times": {"this_property": ["r²SCAN+U single point with electric field gradients (32 atoms, 120 k-points, spin-polarised): 1.8 min on 16 vCPUs (AMD EPYC).", "r²SCAN+U single point (32 atoms, 120 k-points, spin-polarised): 2.3 min on 16 vCPUs (AMD EPYC).", "Together these used 65 vCPU-minutes."]}}